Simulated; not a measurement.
{"property": "adsorption energy", "adsorbate": "ZnEt2", "adsorbate_name": "diethylzinc", "adsorbate_formula": "C4H10Zn", "surface": "bare NiO(100)", "series": ["Adsorption of ZnEt2 on bare oxides, changing the oxide"], "definition": "The energy of the slab with one adsorbate, less those of the relaxed clean slab and the free adsorbate, so that a negative one means binding. It has no zero-point, thermal or spin–orbit term.", "method": "Plane-wave PAW DFT, with a dipole correction and Gaussian smearing of 0.01 eV, extrapolated to none. r²SCAN+rVV10 relaxed the slabs at a cutoff of 570 eV with the Γ point. rev-vdW-DF2, RPBE-D3 and HSE06-D3 are self-consistent single points on those structures, at 510 eV. D3 is the dftd3 library's, with zero damping for RPBE and Becke–Johnson damping for HSE06. The free adsorbate is in a box, at Γ, relaxed from a conformer that the learned potential OrbMol chose. The DFT code's cutoffs are the middle of a smooth edge, and its single points have its search for lower electronic states. Its runs with the adsorbate are spin-polarised, with a free moment.", "slab": "The slab was cut from the bulk crystal, with 3 planes, of which the lowest is held. Its (111) planes of Ni have opposed moments, and the lattice is cubic, at that state's relaxed volume. Its back is bare and relaxed. Its cell has 48 Ni and 48 O, and one adsorbate on one side, which is 0.73 per nm².", "search": "The learned potential PET-MAD with D3, the learned potential PET-OMat with D3 and another learned potential proposed poses from 320 starts and 96 further moves. DFT took a few steps in 10 trials, and went on to relax 4. The search was for the whole molecule, and didn't look for its reactions, whose products may lie much lower. Starts were put in contact, so a barrier may lie between the gas and a structure here.", "known_errors": "Against 25 measured energies of small molecules on bare MgO, TiO₂ and ZnO, r²SCAN+rVV10 passed our check. It missed them by 0.12 eV on average (20% of their mean), always binding too strongly, and changes between like cases by 0.08 eV (23%). The other methods' errors in the energies were 9% in rev-vdW-DF2, 17% in RPBE-D3, 24% in HSE06-D3 and 19% in ωB97M-V. None of those adsorbates had Zn, so this case counts as unchecked. In 76 adsorptions of molecules on silicon and, less often, its oxide and nitride, mostly weak ones, the mean differences from our values corrected to CCSD(T) were 8% (0.05 eV) for r²SCAN+rVV10, 10% for rev-vdW-DF2, 12% for ωB97M-V, 15% for RPBE-D3 and 17% for HSE06-D3. In 70 random cases, two searches that were at least as thorough as this one differed by over 0.05 eV in five (by up to 1.2 eV, or about 50%), and in a sixth only one of them found a minimum with the molecule whole. So a lower structure is missed in a few per cent or more. In 25 cases, 1.3 to 2 times the area moved the energy by 0.02 eV on average (1%), and 0.19 at most. In 27 cases on nine crystalline faces, a slab half as thick again moved it by 0.01 eV on average (1%) and 0.08 at most, but on rutile TiO₂(110) the thickness moved it by up to 0.3 eV (12%).", "notes": ["No Hubbard U is applied to Ni."], "adsorption_energy_eV": {"r²SCAN+rVV10": -1.37, "rev-vdW-DF2": -1.04, "RPBE-D3": -1.11, "HSE06-D3": -1.22}, "agreement": "The 4 functionals agree on the sign. They span 0.33 eV, or 24% of r²SCAN+rVV10's value.", "log10_of_the_desorption_rate_per_s": {"about": "Only an estimate, which takes the binding energy for the barrier. Its prefactor of 1e16 per second is assumed, and could be off by two or three powers of ten. Each 0.1 eV of error in the energy is about another, and r²SCAN+rVV10 mostly binds too strongly, so the true rate is probably higher, and may lie outside the range. A reaction may come first.", "150 °C": {"r²SCAN+rVV10": 0, "range_over_the_functionals": [0, 4]}, "300 °C": {"r²SCAN+rVV10": 4, "range_over_the_functionals": [4, 7]}}, "in_r²SCAN+rVV10": {"geometry": {"about": "A bond here is a distance within 0.4 Å of the sum of two covalent radii, or 0.3 Å with H.", "binding": "Its Zn is bonded to 2 Ni of the surface.", "bonds_to_the_surface": {"adsorbate Zn (which had bonds to 2 C) to surface Ni (which had bonds to 5 O)": {"ang": [2.48, 2.48], "bond_index_ICOBI": [0.06, 0.06]}}, "height_of_its_lowest_Zn_over_the_outermost_Ni_and_O_ang": 1.99, "its_most_changed_bonds_free_and_adsorbed_ang": {"Zn–C": [[1.93, 1.979], [1.93, 1.978]]}, "angles_free_and_adsorbed_deg": {"at its bonded Zn": [[179.8], [142.6]]}, "largest_move_in_the_slab_but_for_H_ang": {"Ni": 0.11}, "shortest_distance_to_its_periodic_images_ang": 5.5}, "parts_of_the_energy_eV": {"straining_the_slab": 0.14, "straining_the_adsorbate": 0.38, "between_its_periodic_images_without_the_slab": 0.0, "joining_the_two_in_those_shapes": -1.89}, "rVV10's_term_within_the_whole_eV": -0.55, "bader_charges_e": {"net_on_the_adsorbate's_atoms": 0.06, "at_its_closest_bonds_before_and_after": {"adsorbate Zn (which had bonds to 2 C)": [0.78, 0.85], "surface Ni (which had bonds to 5 O)": [1.25, 1.21]}}, "dipole_of_the_free_adsorbate_debye": 0.04, "shift_of_the_vacuum_level_on_adsorption_eV": -0.07, "moments_muB": {"free_adsorbate": 0.0, "clean_slab": 0.0, "slab_with_the_adsorbate": 0.0, "of_which_on_the_adsorbate_by_hirshfeld": 0.01, "sum_of_the_slab's_atoms'_sizes_clean_and_covered": [77.9, 77.9]}, "other_relaxed_structures": [{"binding": "Its Zn is bonded to 1 O of the surface.", "closest_bonds": ["adsorbate Zn (which had bonds to 2 C) to surface O (which had bonds to 5 Ni), 2.11 Å"], "energy_from_the_same_zero_eV": -1.27}], "structure": {"about": "In Å, from the slab's nearest atom, with z along the outward normal.", "cell_ang": [[11.737, 0.0, 0.0], [0.0, 11.737, 0.0], [0.0, 0.0, 28.0]], "adsorbate": ["Zn -1.55 -0.06 1.93", "C 0.59 -1.61 3.06", "C 0.32 -0.19 2.56", "H 1.57 -1.70 3.56", "H -0.16 -1.94 3.77", "H 0.60 -2.34 2.24", "H 1.16 0.17 1.95", "H 0.29 0.51 3.40", "C -3.70 -1.61 3.07", "C -3.43 -0.19 2.56", "H -2.94 -1.94 3.78", "H -4.67 -1.69 3.56", "H -3.71 -2.33 2.24", "H -4.26 0.17 1.95", "H -3.40 0.52 3.40"], "nearest_atoms_of_the_slab": ["Ni 0.00 0.00 0.00", "Ni -3.10 0.00 -0.01", "O -1.55 -1.48 0.00", "O -4.52 1.50 -0.07", "O 1.41 1.49 -0.07", "O -1.55 1.47 0.01", "Ni -0.08 -2.94 -0.05", "Ni -3.03 -2.94 -0.05", "O 1.42 -1.48 -0.09", "O -4.52 -1.48 -0.09", "Ni 2.86 0.00 -0.07", "Ni -5.97 0.00 -0.08", "O 1.38 -4.40 -0.04", "O -4.49 -4.40 -0.04", "Ni 2.85 -2.94 -0.07", "Ni -5.96 -2.94 -0.07", "Ni -3.03 2.94 -0.06", "Ni -0.08 2.94 -0.06", "O -1.55 -4.40 -0.04", "Ni 2.85 2.95 -0.07", "Ni -5.96 2.95 -0.07"]}}, "orbital_levels_from_the_vacuum_eV": {"about": "A thin slab's edges differ from a thick crystal's, and may be those of either face. An empty level within 1.2 eV of the vacuum is left out.", "r²SCAN+rVV10": {"clean_slab_over_the_whole_zone": {"highest_filled": -4.78, "lowest_empty": -2.9}, "free_adsorbate": {"highest_filled": -5.64}, "with_the_adsorbate_on_the_mesh": {"highest_filled": -4.7, "lowest_empty": -2.84, "shares_of_those_on_the_adsorbate": [0.01, 0.01]}}, "HSE06": {"clean_slab_over_the_whole_zone": {"highest_filled": -5.59, "lowest_empty": -2.0}, "free_adsorbate": {"highest_filled": -6.17}, "with_the_adsorbate_on_the_mesh": {"highest_filled": -5.62, "lowest_empty": -1.98, "shares_of_those_on_the_adsorbate": [0.0, 0.06]}}}, "runs_below": "They are those on the slab with its adsorbate, and any that ran out of memory. The references' had like inputs, and are left out with their warnings. The first steps were stopped after six on purpose, which the DFT code can call a failure.", "run_times": ["run in the DFT code that needed more memory, 3 runs: 34 to 1,021 s each on 8 vCPUs (AMD EPYC, Intel Xeon).", "relaxations with a learned potential, and not DFT (111 atoms): 32 s on one shared H100.", "search for poses with the learned potential PET-MAD-S 1.6.0 and D3 (111 atoms): 1,162 s on 16 vCPUs (Intel Xeon).", "search for poses with the learned potential PET-OMat-S 1.0.0 and D3 (111 atoms): 712 s on 16 vCPUs (AMD EPYC).", "r²SCAN+rVV10 first steps from several poses in the DFT code, 3 runs (111 atoms): 407 to 925 s each on 8 vCPUs (AMD EPYC).", "r²SCAN+rVV10 relaxation, 4 runs (111 atoms): 105 to 1,449 s each on 8 vCPUs (AMD EPYC, Intel Xeon).", "r²SCAN+rVV10 single point, 2 runs (111 atoms): 664 to 998 s each on 8 vCPUs (Intel Xeon).", "rev-vdW-DF2 and RPBE single points (111 atoms): 346 s on 8 vCPUs (AMD EPYC).", "HSE06 single point (111 atoms): 775 s on 16 vCPUs (AMD EPYC)."]}